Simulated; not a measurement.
{"formula": "Gd4Si2O7S3", "space_group": "I4_1/amd", "property": "band gap", "method": {"name": "HSE06, without phonons or spin–orbit coupling", "program": "dft", "known_error": "In our tests on 150 semiconductors to which it gave 1 to 4 eV, HSE06 missed the measured gap by 0.3 eV on average, and was up to about 1 eV too narrow in ionic ones."}, "notes": ["HSE06 with spin–orbit coupling isn't set up here for magnets.", "The remaining notes are on the crystal's structure and ground state.", "r²SCAN can choose the wrong magnetic order, or give one to a crystal that really has none."], "caution": "The crystal's structure or ground state is in some doubt; see the notes after the results.", "values": {"band_gap_eV": 3.39, "gap_type": "direct", "valence_top_at": "Γ", "conduction_bottom_at": "Γ", "least_direct_gap_eV": 3.39, "band_gap_with_spin_orbit_eV": null}, "structure": {"origin_choice": 2, "cell": {"a": 11.775, "c": 13.828}, "sites": [["Gd", "16g", 0.1717, 0.4217, 0.875], ["Gd", "16h", 0, 0.0135, 0.342], ["Si", "16h", 0, 0.1252, 0.0969], ["O", "8e", 0, 0.25, 0.1476], ["O", "16h", 0, 0.0198, 0.1744], ["O", "32i", 0.121, 0.1092, 0.0423], ["S", "4a", 0, 0.75, 0.125], ["S", "4b", 0, 0.25, 0.375], ["S", "16f", 0.3527, 0, 0]], "relaxed_in": "r²SCAN", "starting_structure": "a measured one from the Crystallography Open Database"}, "ground_state": {"method": "r²SCAN", "program": "dft", "energy_above_hull_meV_per_atom": 0, "band_gap_eV": 2.44, "magnetic_order": "ferrimagnetic", "kind_of_order_is_decided_in_this_method": false}, "notes_on_the_results": {"notes": ["Both edges belong to the spin of the negative moments.", "The remaining notes are on the crystal's structure and ground state.", "The magnetic order is undecided, since the lowest states are too close to rank with confidence. Its opposed Gd moments are equal, as in an antiferromagnet, and it counts as ferrimagnetic only because no symmetry relates their sites."]}, "run_times": {"this_property": ["HSE06 single point with band energies (64 atoms, 4 k-points, bands at 4 k-points, spin-polarised): 3.4 min on 32 vCPUs (Intel Xeon)."]}}